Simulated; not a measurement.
{"formula": "Mg4Ag5Zn", "space_group": "P4/mmm", "property": "orbital make-up of the electronic states", "method": {"name": "r²SCAN, with Löwdin's projections of the states", "program": "our DFT code", "known_error": "In our tests on 61 crystals, our DFT code and VASP agreed within 0.05 eV on a centre and 1 point on a share nine times in ten, but another choice of orbitals often changes a share by 10 to 60% of itself, and typically moves a centre by 0.1 eV, or by 0.3 for an early metal's d and 0.7 for a metal's p."}, "notes": ["Our DFT code projects the states on free atoms' orbitals, made orthogonal by Löwdin's method, and our own script averages over energy, so counts and shares are approximate.", "A shell's centre is the mean energy of the middle 80% of its filled states, over all its element's atoms, and its marks are the means around their 10% and 90% points. Its count includes its share of the bonds, so a formally empty shell has one too.", "In our tests against measurement (in arXiv:1505.05245 and arXiv:2007.11150), r²SCAN put the d states of Zn and Cd 1.6 to 3.2 eV too high.", "Energies are from the Fermi level, and states are counted down to −12 eV, or −17 for Zn 3d. A shell may have gaps between its marks, so its centre is a mean and needn't be a level. Weight in a distant band can pull a mark far out, and the centre too.", "Densities of states are of both spins, and are converged to about 5%, except beside narrow peaks and in dips. Those at the Fermi level are averaged over about 0.1 eV, so beside a steep edge they take in its tail."], "caution": "Some of these results are doubtful; see the notes after them.", "structure": {"cell": {"a": 3.276, "c": 16.281}, "sites": [["Mg", "2g", 0, 0, 0.1028], ["Mg", "2g", 0, 0, 0.3069], ["Ag", "1c", 0.5, 0.5, 0], ["Ag", "2h", 0.5, 0.5, 0.205], ["Ag", "2h", 0.5, 0.5, 0.4097], ["Zn", "1b", 0, 0, 0.5]], "relaxed_in": "r²SCAN", "starting_structure": "a calculated one from the Alexandria database"}, "values": {"filled_shells": {"Ag 4d": {"electrons_per_atom": 9.9, "centre_eV": -5.38, "lower_mark_eV": -6.1, "upper_mark_eV": -4.6}, "Zn 3d": {"electrons_per_atom": 10.0, "centre_eV": -7.77, "lower_mark_eV": -8.0, "upper_mark_eV": -7.0}}, "states_at_the_fermi_level_per_eV_per_atom": 0.26, "mean_states_per_eV_per_atom_in_ranges_from_the_fermi_level": {"−1.5 to 0 eV": 0.3, "−0.3 to 0 eV": 0.28, "0 to 0.3 eV": 0.25, "0 to 1.5 eV": 0.24}, "shares_at_the_fermi_level_percent": {"Ag 4d": 5, "the rest": 95}, "states_at_the_fermi_level_per_eV_per_atom_of_its_element": {"Ag 4d": 0.027, "Zn 3d": 0.004}}, "ground_state": {"method": "r²SCAN", "program": "our DFT code", "energy_above_hull_meV_per_atom": 5, "magnetic_order": "none"}, "notes_on_the_results": {"notes": ["Within 1.5 eV of the Fermi level the density of states, per eV and atom and averaged over about 0.1 eV, is highest (0.32) at −1.15 eV. Within 1.5 eV of the Fermi level it is lowest (0.21) at +0.90 eV.", "The rest of the states lies in shells that aren't named, such as most elements' outer s, or in no orbital, as between the atoms. At the Fermi level it is so large that the named shells are a poor description. Most metals' empty p shells aren't projected on, so their neighbours' counts and shares take in part of that weight."]}, "run_times": {"this_property": ["Our DFT code, r²SCAN single point with density of states (10 atoms, 363 k-points, 1,600-point k-mesh for the density of states): 12 s on 16 vCPUs (AMD EPYC)."]}}